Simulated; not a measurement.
{"formula": "NiAu3", "space_group": "I4/mmm", "property": "magnetocrystalline anisotropy and orbital moments", "method": {"name": "r²SCAN with spin–orbit coupling, in the projected form, by second variation, summed by tetrahedra", "program": "dft", "known_error": "On 20 ferromagnetic metals in our tests, given their measured structures and orders, it had the measured easy direction for 16 and the anisotropy constant within a factor of two for 10, but another order can reverse its sign. r²SCAN has no unique form for spins that can tilt. On 60 random magnets with small cells, in the DFT code but with smearing, older PAW data and coarser k-meshes, the spin–orbit part in its multicollinear form, which we trust less, differed from the projected form's by a median of 21%, and had the other sign for 6. In the projected form, second variation came within 10% of self-consistent runs for 56 of the 58 of those that had both."}, "notes": ["With so heavy an element, second variation can be a third off a self-consistent result.", "The anisotropy is for 0 K, and includes the dipolar energy. We haven't tested the orbital moments against measurements."], "caution": "The crystal's structure or ground state is in some doubt; see the notes after the results.", "values": {"anisotropy_constant_MJ_per_m3": 0.15, "anisotropy_energy_meV_per_magnetic_atom": 0.058, "easy_axis": "c", "hard_axis": "[1 −1 0]", "direction_is_clear_of_the_k_point_error": true, "orbital_moments_μB": {"spins along c": {"Ni": 0.07}, "spins along [110]": {"Ni": 0.084}}}, "structure": {"cell": {"a": 4.009, "c": 15.774}, "sites": [["Ni", "4e", 0, 0, 0.126], ["Au", "4c", 0, 0.5, 0], ["Au", "4d", 0, 0.5, 0.25], ["Au", "4e", 0, 0, 0.3753]], "relaxed_in": "r²SCAN", "starting_structure": "a calculated one from the Alexandria database"}, "ground_state": {"method": "r²SCAN", "program": "dft", "energy_above_hull_meV_per_atom": 97, "magnetic_order": "antiferromagnetic"}, "notes_on_the_results": {"notes": ["In the calculated order, spins are opposed in all of the Ni–Ni pairs at 3.98 Å and in all at 4.01 Å. The real crystal's pattern can be another.", "Spin–orbit coupling is added to the collinear state by second variation. In r²SCAN the spin moments within atomic spheres are Ni ±0.58 μB.", "The easiest direction is c. Spins along [110] cost 0.058 meV per magnetic atom more, and along [1 −1 0], the hardest, 0.177. The barrier between the first two is K = 0.146 MJ/m³, to within about 0.039 from the k-points and how they are summed. The order has less symmetry than the crystal, and this is for the domain whose spins are reversed by the shortest step along [1 −1 1] and kept by that along [111].", "In meV per magnetic atom, the energy along [110] less that along c is made of +0.077 from spin–orbit coupling in second variation with smearing, −0.020 from removing the smearing and +0.000 from the dipolar fields between the atoms (without a sample's shape). Half the change in each element's spin–orbit energy is Ni −0.021, Au +0.052. That splits what two elements cause together equally between them, and would add up to the first part if second order were exact. Here the shares add up to +0.032, which is far from it, so they are at best a rough guide to which element causes the anisotropy.", "Orbital moments are means over a site's atoms, projected on orthogonalised (Löwdin) atomic orbitals, in second variation, and positive where parallel to the atom's spin.", "The dipolar part is summed over the spin density of the run without spin–orbit coupling. It leaves out each atom's field on itself, taking an atom to be all the points that lie nearest to it.", "In its projected form, r²SCAN sees the spin density only along the direction that is being tested, so a tilt of the spins away from that direction has no exchange field.", "The finest k-mesh has 2,400 points. The directions' energies are summed on it by tetrahedra, which have no smearing but converge more slowly with the k-mesh. The density, the spin and orbital moments and the elements' shares have a Gaussian smearing of 0.1 eV. The PAW data and the cutoff, of 528 eV, are the defaults of the DFT code.", "The remaining notes are on the crystal's structure and ground state.", "Another structure of this formula, one from Alexandria in space group P4/mmm, lies 43 meV per atom below the crystal.", "Only some starts reach its moments, and DFT often gives such a metal moments that the real one lacks, so this one's may not be real."]}, "run_times": {"this_property": ["r²SCAN single point (16 atoms, 300 k-points, spin-polarised): 30 s on 16 vCPUs (Intel Xeon).", "NumPy and SciPy, dipolar sum over the spin density: 5 s on 16 vCPUs (Intel Xeon).", "r²SCAN single point with force-theorem magnetic anisotropy, continued from the converged state (16 atoms, 300 k-points, 2,400-point k-mesh for the non-self-consistent bands, spin-polarised): 5.7 min on 16 vCPUs (Intel Xeon).", "Together these used 1.7 vCPU-hours."]}}